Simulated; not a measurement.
{"material": "amorphous SiO₂/largely crystalline HfO₂ with an oxide layer of 75% Rb and 25% U", "family": "dipole layers between amorphous silica and largely crystalline hafnia", "design": {"dopant": "Rb", "codopant": "U", "share": 25}, "added_cations_1e14_per_cm2": {"Rb": 5.44, "U": 1.81}, "method": "Learned potentials made this structure. NEP89 quenched the two films, and PET-MAD relaxed them, and then, with every mass set to 25 u, melted the middle of the stack at 5000 K, held it at 3200 K for 4.5 ps, cooled it to 1400 K in 9 ps and then to 100 K, and relaxed it. r²SCAN at 500 eV (PAW, Γ point, dipole correction) then relaxed it for up to 12 steps, towards 0.12 eV/Å. Atoms tagged 0 stayed where the potentials put them, and those tagged 2 moved as one body. The undoped stacks' and crystalline oxides' values were calculated beforehand in the DFT code, with the same PAW files. A threshold shift is the vacuum step of a blank, which is the same stack with a layer of HfO₂, less this stack's.", "check_against_measurements": "This method missed its check: for six elements, differences between mean shifts were 0.32 V off, where 0.25 was allowed and predicting no change gives 0.44. That supports a large change's direction, and not its size. The other quantities are unchecked. No measured shift was compared for Rb. No measured shift was compared for U.", "limits": "There is no silicon channel, gate metal or fixed charge, and the layer was put at the interface by hand. The potentials have no explicit long-range electrostatics. PET-MAD's energies favour large dipoles more than r²SCAN's do, so it probably exaggerates differences between layers. The slab's free faces can set its gap. The melt's height is fixed by an assumed volume for each oxide, which the added thickness mostly repeats.", "note": "This is one small glass. Its step scatters from glass to glass by 0.6 to 1.2 V, depending on the layer, so only the mean of many is a prediction. A state's shares are as the DFT code divides it among the atoms, and another division would give other shares.", "zero_of_the_shifts": "The blank only adds HfO₂ to HfO₂, which should shift nothing, yet its vacuum step lies 0.26 ± 0.05 V from that of the stack with no layer, for an unknown cause. So the zero of these shifts is unsure by about that much, and those from the blank were mostly more negative than the measured ones.", "threshold_shift_of_all_cells_V": {"mean": -1.321, "standard_error": 0.109, "cells": 113, "mean_from_the_stack_with_no_layer": -1.048}, "left_out_of_the_mean_because": "the gap was under 0.2 eV", "r2SCAN": {"vacuum_step_hafnia_less_silica_eV": 2.748, "slab_gap_eV": 0.064, "highest_filled_state_shares": {"Si": 0.0, "O": 0.96, "Hf": 0.04, "Rb": 0.0, "U": 0.0}, "lowest_empty_state_shares": {"Si": 0.0, "O": 0.09, "Hf": 0.0, "Rb": 0.0, "U": 0.91}, "threshold_shift_V": -4.89, "largest_force_left_eV_per_angstrom": 0.069, "dopants": {"Rb": {"effective_coordination_number": 5.92, "oxygen_bond_angstrom": 2.886, "share_of_its_oxygens_on_Si": 0.67, "share_of_its_oxygens_on_Hf": 0.45}, "U": {"effective_coordination_number": 4.01, "oxygen_bond_angstrom": 1.992, "share_of_its_oxygens_on_Si": 0.2, "share_of_its_oxygens_on_Hf": 0.7}}, "Si_O_Si_bridges": 41, "oxygens_on_one_Si": 14, "O_O_bonds": 0}, "structure_from_the_learned_potentials": {"cell_angstrom": [10.5, 10.5, 30.0], "elements": "Si Si O O O Si O Si Si O O Si O O Si O O O O O O Si O O Si Si Si Si O O O Si O O O O Si O Si O O O O O Si O O O Si O O Si O Si O O Si O O O Si O Si O O O O O Si O Si O Hf O Hf O O O O O O O O O Hf Hf Hf Hf O O O O O O O Hf Hf Hf O O O O O Hf Hf O O O O Hf O Hf O O O Hf O Hf Hf O Hf O O Hf O O O O Hf Hf Hf O Hf O O O O O Hf O Hf O O O O Rb O Rb O Rb O O O O Rb Rb Rb O O U U", "tags": "11010011101110000100101101000010011000100000001101111100010111110011101111111111112121212122211211222122222122221212212212121221212111212111122211111111111111111", "positions_angstrom": [[5.991, 3.35, 12.916], [5.791, 7.587, 9.746], [6.332, 1.3, 5.404], [3.091, 5.283, 12.745], [5.314, 8.679, 8.612], [4.929, 1.329, 6.258], [1.918, 0.7, 18.731], [7.299, 3.079, 10.338], [9.367, 1.039, 11.704], [9.841, 3.925, 7.132], [5.842, 2.506, 9.803], [3.113, 1.517, 18.025], [1.251, 3.56, 11.736], [1.359, 10.039, 5.651], [8.41, 9.022, 7.599], [3.289, 8.158, 5.831], [5.456, 6.79, 6.628], [6.955, 3.926, 11.689], [3.045, 9.826, 7.844], [9.927, 9.384, 7.17], [4.542, 6.659, 10.24], [8.284, 3.799, 7.593], [2.943, 2.242, 10.271], [5.686, 3.619, 17.072], [10.483, 0.13, 6.296], [2.804, 6.835, 16.504], [7.74, 1.018, 6.179], [6.879, 6.454, 7.322], [4.402, 2.863, 6.338], [0.426, 1.409, 7.166], [0.417, 1.178, 11.073], [3.821, 6.833, 6.611], [3.861, 0.31, 5.568], [8.546, 2.721, 16.304], [0.87, 0.014, 14.876], [8.003, 7.577, 6.994], [0.567, 2.962, 7.558], [3.082, 6.84, 8.089], [1.322, 2.449, 10.535], [7.867, 2.301, 7.165], [8.279, 9.181, 9.191], [9.19, 0.723, 5.425], [6.716, 6.516, 8.942], [3.444, 5.372, 5.984], [4.472, 10.071, 8.617], [1.948, 3.514, 6.983], [2.711, 0.984, 16.507], [4.474, 0.233, 10.151], [2.856, 9.693, 6.214], [10.17, 0.498, 17.133], [8.362, 1.945, 10.789], [3.49, 5.82, 9.3], [6.535, 8.402, 10.935], [5.45, 10.144, 18.898], [8.104, 3.951, 9.185], [0.556, 2.949, 9.176], [3.469, 4.04, 6.934], [5.372, 4.694, 13.623], [7.447, 10.14, 6.961], [3.224, 3.127, 18.291], [3.829, 4.895, 14.145], [3.305, 0.459, 13.482], [1.756, 5.149, 11.833], [6.803, 2.568, 14.028], [3.98, 4.497, 8.439], [5.157, 0.792, 7.792], [2.256, 5.45, 10.258], [8.663, 10.055, 11.625], [4.524, 1.851, 10.573], [7.414, 4.981, 6.897], [8.2, 8.721, 10.761], [8.996, 7.485, 11.224], [5.288, 3.883, 19.212], [3.606, 6.554, 17.86], [7.514, 1.467, 20.46], [7.944, 0.251, 15.652], [4.572, 8.818, 18.858], [3.718, 4.996, 20.038], [9.897, 8.512, 16.476], [3.334, 3.455, 14.641], [6.058, 5.705, 19.265], [8.851, 0.333, 19.369], [2.407, 9.47, 24.587], [5.961, 7.678, 20.905], [2.405, 2.786, 23.061], [7.719, 6.77, 20.346], [5.904, 8.035, 23.067], [10.282, 6.809, 17.583], [4.155, 6.631, 22.581], [5.956, 2.892, 20.818], [9.406, 9.466, 24.592], [7.654, 9.153, 22.774], [2.404, 1.41, 24.534], [9.345, 7.811, 20.991], [7.331, 2.636, 18.698], [4.157, 0.12, 24.159], [1.327, 9.812, 16.975], [8.988, 3.835, 18.493], [2.405, 6.66, 24.536], [0.655, 9.153, 22.771], [0.658, 6.632, 22.58], [9.453, 1.422, 13.252], [0.655, 3.903, 22.768], [5.905, 2.787, 23.061], [7.656, 0.119, 24.16], [2.403, 4.218, 24.588], [7.654, 6.633, 22.581], [1.965, 2.826, 20.826], [4.154, 1.382, 22.577], [7.656, 5.37, 24.16], [0.658, 1.381, 22.576], [9.405, 2.786, 23.061], [9.077, 5.293, 17.141], [5.906, 4.214, 24.59], [4.89, 2.328, 12.118], [4.155, 5.37, 24.162], [7.656, 1.382, 22.577], [9.656, 1.226, 15.332], [0.656, 5.369, 24.159], [9.406, 6.657, 24.534], [0.512, 1.418, 20.31], [4.156, 3.904, 22.773], [2.639, 7.789, 20.872], [9.405, 8.036, 23.065], [5.146, 1.136, 15.616], [4.158, 9.156, 22.77], [9.405, 1.406, 24.53], [0.742, 5.997, 19.296], [2.406, 8.036, 23.064], [8.592, 9.694, 17.775], [0.656, 0.12, 24.157], [0.945, 8.458, 18.422], [4.303, 7.066, 19.91], [6.618, 10.135, 17.724], [5.905, 9.464, 24.595], [8.408, 7.789, 18.562], [9.406, 4.216, 24.588], [0.628, 10.02, 20.527], [1.904, 4.285, 19.475], [6.173, 0.01, 20.276], [0.748, 8.101, 20.383], [5.906, 1.404, 24.529], [7.656, 3.904, 22.771], [5.902, 6.655, 24.536], [0.652, 6.11, 12.349], [9.315, 4.468, 13.819], [2.596, 8.415, 16.097], [6.32, 6.582, 16.669], [0.328, 3.106, 18.759], [10.227, 6.273, 9.295], [0.768, 2.652, 15.065], [1.318, 6.171, 16.444], [3.693, 6.127, 15.199], [8.581, 5.047, 19.937], [2.78, 8.191, 13.264], [9.886, 8.141, 13.718], [6.161, 10.334, 13.347], [9.328, 2.43, 20.91], [4.612, 1.022, 18.43], [2.261, 1.632, 14.445], [6.61, 1.982, 16.34]]}, "structure_after_r2SCAN": {"cell_angstrom": [10.5, 10.5, 30.0], "elements": "Si Si O O O Si O Si Si O O Si O O Si O O O O O O Si O O Si Si Si Si O O O Si O O O O Si O Si O O O O O Si O O O Si O O Si O Si O O Si O O O Si O Si O O O O O Si O Si O Hf O Hf O O O O O O O O O Hf Hf Hf Hf O O O O O O O Hf Hf Hf O O O O O Hf Hf O O O O Hf O Hf O O O Hf O Hf Hf O Hf O O Hf O O O O Hf Hf Hf O Hf O O O O O Hf O Hf O O O O Rb O Rb O Rb O O O O Rb Rb Rb O O U U", "tags": "11010011101110000100101101000010011000100000001101111100010111110011101111111111112121212122211211222122222122221212212212121221212111212111122211111111111111111", "positions_angstrom": [[6.007, 3.079, 12.915], [5.772, 7.57, 9.741], [6.332, 1.3, 5.404], [3.19, 5.032, 12.507], [5.314, 8.679, 8.612], [4.929, 1.329, 6.258], [1.684, 0.058, 18.434], [7.314, 3.0, 10.322], [9.4, 0.952, 11.606], [9.841, 3.925, 7.132], [5.848, 2.462, 9.756], [2.869, 0.888, 17.728], [1.254, 3.395, 11.674], [1.359, 10.039, 5.651], [8.41, 9.022, 7.599], [3.289, 8.158, 5.831], [5.456, 6.79, 6.628], [6.963, 3.751, 11.718], [3.045, 9.826, 7.844], [9.927, 9.384, 7.17], [4.516, 6.648, 10.226], [8.284, 3.799, 7.593], [2.955, 2.161, 10.142], [5.346, 3.027, 16.779], [10.483, 0.13, 6.296], [2.443, 6.254, 16.287], [7.74, 1.018, 6.179], [6.879, 6.454, 7.322], [4.402, 2.863, 6.338], [0.426, 1.409, 7.166], [0.429, 1.027, 10.903], [3.821, 6.833, 6.611], [3.861, 0.31, 5.568], [8.341, 2.138, 16.201], [0.628, -0.451, 14.58], [8.003, 7.577, 6.994], [0.567, 2.962, 7.558], [3.082, 6.84, 8.089], [1.339, 2.321, 10.468], [7.867, 2.301, 7.165], [8.279, 9.181, 9.191], [9.19, 0.723, 5.425], [6.716, 6.516, 8.942], [3.444, 5.372, 5.984], [4.472, 10.071, 8.617], [1.948, 3.514, 6.983], [2.508, 0.352, 16.203], [4.488, 0.173, 10.139], [2.856, 9.693, 6.214], [9.886, -0.14, 16.878], [8.391, 1.839, 10.658], [3.465, 5.805, 9.295], [6.53, 8.367, 10.92], [5.15, 9.451, 18.518], [8.104, 3.951, 9.185], [0.556, 2.949, 9.176], [3.469, 4.04, 6.934], [5.3, 4.327, 13.686], [7.447, 10.14, 6.961], [2.946, 2.489, 17.997], [3.695, 4.487, 13.971], [2.972, 0.206, 13.085], [1.768, 4.97, 11.746], [6.799, 2.184, 13.937], [3.98, 4.497, 8.439], [5.157, 0.792, 7.792], [2.206, 5.374, 10.171], [8.68, 9.973, 11.602], [4.527, 1.792, 10.524], [7.414, 4.981, 6.897], [8.194, 8.668, 10.739], [8.949, 7.379, 11.109], [4.961, 3.271, 18.942], [3.166, 5.88, 17.658], [7.166, 0.801, 20.167], [7.68, -0.23, 15.291], [4.236, 8.152, 18.506], [3.41, 4.347, 19.774], [9.613, 7.909, 16.218], [3.018, 3.069, 14.254], [5.736, 5.07, 18.965], [8.466, -0.31, 19.021], [2.08, 8.818, 24.249], [5.639, 7.061, 20.57], [2.078, 2.134, 22.724], [7.387, 6.121, 20.074], [5.578, 7.383, 22.729], [9.949, 6.183, 17.359], [3.828, 5.979, 22.243], [5.639, 2.227, 20.492], [9.08, 8.814, 24.254], [7.328, 8.501, 22.436], [2.078, 0.758, 24.196], [9.002, 7.189, 20.649], [6.979, 2.005, 18.374], [3.83, -0.532, 23.821], [1.051, 9.204, 16.79], [8.717, 3.165, 18.264], [2.079, 6.008, 24.199], [0.329, 8.501, 22.433], [0.332, 5.98, 22.242], [9.578, 1.383, 13.122], [0.328, 3.251, 22.431], [5.579, 2.135, 22.724], [7.33, -0.533, 23.822], [2.076, 3.566, 24.25], [7.327, 5.981, 22.243], [1.694, 2.197, 20.505], [3.828, 0.73, 22.24], [7.329, 4.718, 23.822], [0.331, 0.729, 22.238], [9.079, 2.134, 22.723], [8.8, 4.64, 16.895], [5.58, 3.562, 24.253], [4.881, 2.152, 12.063], [3.828, 4.718, 23.824], [7.33, 0.73, 22.239], [9.398, 0.739, 15.186], [0.33, 4.717, 23.821], [9.079, 6.005, 24.196], [0.222, 0.809, 20.028], [3.829, 3.252, 22.435], [2.315, 7.184, 20.556], [9.079, 7.384, 22.728], [4.882, 0.775, 15.259], [3.832, 8.504, 22.432], [9.079, 0.754, 24.192], [0.421, 5.357, 18.996], [2.08, 7.384, 22.726], [8.274, 9.024, 17.489], [0.33, -0.532, 23.82], [0.644, 7.819, 18.154], [3.961, 6.425, 19.665], [6.287, 9.417, 17.3], [5.578, 8.812, 24.258], [8.091, 7.128, 18.23], [9.08, 3.564, 24.251], [0.254, 9.408, 20.151], [1.612, 3.662, 19.175], [5.874, -0.67, 19.886], [0.415, 7.492, 20.129], [5.58, 0.752, 24.191], [7.33, 3.252, 22.434], [5.576, 6.003, 24.198], [0.68, 5.927, 12.292], [9.537, 4.206, 14.173], [2.293, 7.841, 15.882], [6.013, 5.98, 16.446], [0.076, 2.459, 18.446], [10.195, 6.123, 9.348], [0.628, 2.139, 15.202], [0.959, 5.601, 16.098], [3.442, 5.662, 15.037], [8.248, 4.406, 19.652], [2.694, 7.91, 13.207], [9.762, 7.763, 13.607], [5.872, 10.045, 13.11], [8.995, 1.801, 20.509], [4.38, 0.383, 18.059], [1.966, 1.198, 14.27], [6.344, 1.412, 16.191]]}, "run_times": ["melt and quench of 2 cells with the learned potential PET-MAD, 64 runs (161 atoms): 2,244 to 7,553 s each on 4 vCPUs (AMD EPYC, Intel Xeon).", "r²SCAN relaxation, 122 runs (161 atoms): 326 to 2,683 s each on 16 vCPUs (AMD EPYC, Intel Xeon).", "HSE06 single point, 2 runs (161 atoms): 611 to 837 s each on 16 vCPUs (AMD EPYC)."]}